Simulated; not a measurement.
{"formula": "CaGd2O4", "space_group": "Pnma", "property": "dielectric response", "method": {"name": "r²SCAN finite displacements for the vibrations and the Born charges, by forces and Berry phases, and HSE06 perturbation theory for the electronic permittivity, at 0 K, in its magnetic order", "program": "dft", "known_error": "In our tests of this method on magnetic insulators in which HSE06 gave a value, most of them with a U, the electronic permittivity was typically 5% from the measured one (12 crystals, whose mean errors reached 10%), and the static one typically 7% (15, many measured at room temperature, whose mean errors reached 21%)."}, "notes": ["The indices and the reflectance, at normal incidence, hold well below the gap and above the vibrations, and the polarisability is by Clausius and Mossotti's relation. A single permittivity is a mean over directions, and the single index and the reflectance follow from the mean electronic permittivity. The principal indices are listed lowest first, and the birefringence is their spread.", "Tensors have x along a and y in the plane of a and b, and a Born tensor is that of the atom at its site's listed position, with a row for each direction of the field. An element's sites are numbered in the structure's order.", "The listed frequencies are harmonic, at Γ and transverse, with each degenerate set given once. Stability away from Γ wasn't calculated.", "The remaining notes are on the crystal's structure and ground state.", "The gap in r²SCAN is typically 20 to 30% too narrow, by our tests.", "r²SCAN can choose the wrong magnetic order, or give one to a crystal that really has none."], "caution": "Some of these results are doubtful; see the notes after them.", "structure": {"cell": {"a": 9.758, "b": 3.44, "c": 11.807}, "sites": [["Ca", "4c", 0.2537, 0.25, 0.1467], ["Gd", "4c", 0.0646, 0.25, 0.8828], ["Gd", "4c", 0.0984, 0.25, 0.3919], ["O", "4c", 0.0182, 0.25, 0.2101], ["O", "4c", 0.0661, 0.25, 0.5868], ["O", "4c", 0.2728, 0.25, 0.8055], ["O", "4c", 0.3519, 0.25, 0.5109]], "relaxed_in": "r²SCAN", "starting_structure": "a calculated one from the Alexandria database"}, "values": {"static_permittivity": 25.7, "electronic_permittivity": 3.94, "ionic_permittivity": 21.7, "refractive_index": 1.99, "principal_refractive_indices": [1.969, 1.974, 2.014], "birefringence": 0.045, "reflectance_below_the_gap": 0.109, "electronic_polarisability_Å3_per_formula_unit": 11.7, "static_permittivity_tensor": [[26.1, 0, 0], [0, 28.7, 0], [0, 0, 22.3]], "electronic_permittivity_tensor": [[3.9, 0, 0], [0, 4.06, 0], [0, 0, 3.88]], "born_charges_e": [{"site": "Ca", "mean": 2.49, "tensor": [[2.6, 0, -0.03], [0, 2.4, 0], [-0.06, 0, 2.48]]}, {"site": "Gd1", "mean": 3.85, "tensor": [[3.73, 0, -0.14], [0, 4.35, 0], [0.07, 0, 3.48]]}, {"site": "Gd2", "mean": 3.87, "tensor": [[3.6, 0, -0.25], [0, 3.94, 0], [-0.15, 0, 4.07]]}, {"site": "O1", "mean": -2.64, "tensor": [[-2.07, 0, -0.57], [0, -2.85, 0], [-0.66, 0, -2.99]]}, {"site": "O2", "mean": -2.5, "tensor": [[-2.42, 0, 0.17], [0, -2.67, 0], [0.23, 0, -2.43]]}, {"site": "O3", "mean": -2.57, "tensor": [[-2.93, 0, 0.02], [0, -2.63, 0], [0, 0, -2.15]]}, {"site": "O4", "mean": -2.5, "tensor": [[-2.51, 0, -0.1], [0, -2.54, 0], [-0.09, 0, -2.46]]}], "infrared_active_frequencies_cm-1": [57, 77, 77, 94, 104, 105, 123, 142, 160, 197, 214, 215, 224, 234, 237, 240, 245, 251, 270, 293, 306, 336, 347, 435, 436, 451, 460, 472, 516, 541, 590, 597], "permittivity_that_each_adds": [1.22, 1.33, 0.45, 0.19, 1.06, 0.18, 0.71, 0.16, 1.74, 1.41, 1.66, 0.06, 4.0, 0.99, 0.72, 1.54, 0.95, 0.43, 2.01, 0.12, 0.06, 0.04, 0.02, 0.33, 0.07, 0.0, 0.2, 0.0, 0.01, 0.03, 0.0, 0.03], "other_optical_frequencies_cm-1": [58, 60, 68, 77, 79, 84, 86, 89, 92, 106, 112, 119, 120, 130, 149, 150, 173, 176, 177, 208, 220, 223, 245, 245, 250, 251, 255, 267, 272, 275, 278, 302, 316, 326, 327, 335, 367, 383, 413, 421, 422, 456, 457, 458, 459, 470, 563, 608, 620], "highest_polar_longitudinal_frequency_cm-1": 631}, "ground_state": {"method": "r²SCAN", "program": "dft", "energy_above_hull_meV_per_atom": 75, "magnetic_order": "antiferromagnetic"}, "notes_on_the_results": {"notes": ["Those differ slightly, which adds to the error of any difference between the runs, and can by itself fail a check.", "Perturbation theory here doesn't take r²SCAN with spin, so the electronic permittivity is HSE06's, on the same structure. The field's k-mesh was a little too coarse. So HSE06's response is corrected by half of the change that PBEsol shows from that mesh to a converged one, since HSE06's electronic permittivity changed by about that share in our tests. Uncorrected, the mean electronic permittivity is 3.89.", "Of the 21.7 that the ions add to the mean permittivity, 4.00 comes from the vibration at 224 cm⁻¹ (kinetic energy 89% O and 11% Gd) and 2.01 from that at 270 cm⁻¹ (65% O, 23% Gd and 12% Ca). The lowest vibration that adds 0.1 or more is at 57 cm⁻¹ (79% Gd and 21% O), and adds 1.22. The polar vibrations' mean frequency, weighted by what each adds and taken over inverse squares, is 134 cm⁻¹.", "The lowest optical vibration's kinetic energy is 79% Gd and 21% O, and the highest one's 94% O.", "The structure's symmetry forbids piezoelectricity.", "For comparison, the crystal was relaxed again and calculated wholly in PBEsol. Its volume there is 2.4% smaller. Its gap on the k-mesh is then 3.09 eV. That gives a mean electronic permittivity of 4.76 and a static one of 27.3, with the lowest vibration at 58 cm⁻¹. That relaxation, and any run in PBEsol with phonons or Berry phases, count in this record's times, but not in its values."]}, "run_times": {"this_property": ["r²SCAN finite-difference Γ-point phonons with their ground state (28 atoms, 24 k-points, spin-polarised): 30 min on 16 vCPUs (Intel Xeon).", "r²SCAN single point with Berry-phase polarisation, 29 runs (28 atoms, 42 k-points, spin-polarised): 15 to 77 s each on 16 vCPUs, summing to 18 min.", "HSE06 single point (28 atoms, 6 k-points, spin-polarised): 99 s on 16 vCPUs (Intel Xeon).", "HSE06 DFPT permittivity and Born charges with their ground state (28 atoms, 6 k-points, spin-polarised): 31 min on 16 vCPUs (Intel Xeon).", "PBEsol single point (28 atoms, 24 k-points, spin-polarised): 43 s on 4 vCPUs (AMD EPYC).", "PBEsol single point, 2 runs (28 atoms, 96 k-points, spin-polarised): 23 s each on 16 vCPUs.", "PBEsol single point with band energies, 4 runs (28 atoms, 96 k-points, spin-polarised): from 26 s (bands at 15 k-points) to 2.5 min (bands at 66 k-points) on 16 vCPUs, summing to 4.5 min.", "PBEsol DFPT permittivity and Born charges with their ground state (28 atoms, 6 k-points, spin-polarised): 2.2 min on 16 vCPUs (Intel Xeon).", "PBEsol DFPT permittivity and Born charges with their ground state (28 atoms, 24 k-points, further k-points of its own for the field's response, spin-polarised): 2.1 min on 16 vCPUs (Intel Xeon).", "PBEsol relaxation (28 atoms, 24 k-points, spin-polarised, 7 steps): 29 s on 16 vCPUs (AMD EPYC).", "PBEsol DFPT Γ-point phonons, permittivity and Born charges with their ground state (28 atoms, 24 k-points, further k-points of its own for the field's response, spin-polarised): 5.7 min on 16 vCPUs (Intel Xeon).", "Together these used 26 vCPU-hours."]}}